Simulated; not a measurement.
{"formula": "Ho2HgO4", "space_group": "C2/m", "property": "lattice thermal conductivity", "of": {"temperature_K": 300}, "method": {"name": "the phonons' Boltzmann equation with three-phonon, four-phonon and isotope scattering, and wave-like tunnelling between branches, on forces from r²SCAN", "program": "Our DFT code, phono3py 4.13 and FourPhonon 1.3, with our own scripts for the force constants", "known_error": "In our test of r²SCAN near 300 K on 44 crystals that are bonded in three dimensions, it lay typically 13% above single crystals' measured values and 50% above polycrystals', and one in ten was off by a factor of 2."}, "notes": ["The conductivity is a mean over directions, for the perfect lattice as it is at 0 K, whether or not that survives to this temperature.", "The force constants were fitted to the forces in 100 randomly displaced supercells, with Born charges found by perturbation theory in our DFT code with r²SCAN.", "The strongest bonds set the cubic forces' share, which says little of a loosely held atom.", "The carriers' medians are weighted by the heat that each mode carries, and that of the free path needn't be the product of the other two. These medians follow whichever modes still carry the heat, so more scattering can raise them.", "Branches are counted from the lowest at each wavevector.", "The phonons' mesh has 450 wavevectors, and a listed mode's share of the heat is that of all its equivalent wavevectors together. The modes nearest Γ also stand for the longer waves that the mesh misses, so their shares, and those of the lowest frequencies, depend on the mesh.", "Tunnelling between branches is in the conductivity, and is left out of the shares of the heat and of the medians.", "The 4f levels of Ho, which scatter phonons and hold heat in a real crystal, are left out.", "An element's sites are numbered in the order in which the structure lists them.", "Wavevectors q are in the reciprocal axes of the conventional cell.", "Our tests of these vibrations against measurement had no crystal with a partly filled 4f shell in the core.", "The values leave out spin–orbit coupling.", "The remaining notes are on the crystal's structure and ground state.", "Ho is calculated as trivalent, with its 4f electrons held in the core, so their moment and levels are left out. Its PAW file is pslibrary's, regenerated with an added f projector that was set by agreement with VASP.", "The gap in r²SCAN is usually too narrow, but the 4f levels that are left out, above all Pr's and Tb's, can really lie inside a wide gap, and make the real one narrower still.", "The ground state's values with spin–orbit coupling are our DFT code's without it, plus the changes that VASP finds in r²SCAN, since our DFT code can't add it with our PAW files that hold 4f electrons in the core."], "values": {"conductivity_W_per_m_K": 5.1, "conductivity_by_axis_W_per_m_K": {"a": 5.7, "b": 5.2, "c": 5.3}, "principal_conductivities_W_per_m_K": [4.2, 5.2, 5.9], "isotopically_pure_conductivity_W_per_m_K": 5.1, "conductivity_in_100_nm_grains_W_per_m_K": 3.2, "conductivity_by_axis_within_one_100_nm_grain_W_per_m_K": {"a": 3.6, "b": 3.3, "c": 3.3}, "frequency_below_which_heat_is_carried_in_100_nm_grains_cm-1": {"50%": 65, "90%": 180}, "percent_of_heat_by_the_lowest_three_branches_in_100_nm_grains": 47, "lattice_thermal_diffusivity_mm2_per_s": 2.2, "isochoric_heat_capacity_MJ_per_m3_K": 2.35, "heat_carriers": {"median_free_path_nm": 51, "median_speed_km_per_s": 2.1, "median_lifetime_ps": 20, "percent_of_heat_capacity_that_carries_half_the_heat": 0.7}, "frequency_below_which_heat_is_carried_cm-1": {"50%": 42, "90%": 139}, "percent_of_heat_by_frequency_cm-1": {"0 to 25": 20, "25 to 50": 39, "50 to 75": 14, "75 to 100": 8, "100 to 125": 7, "125 to 150": 4, "150 to 175": 2, "175 to 200": 1, "200 to 225": 0, "225 to 250": 0, "over 250": 5}, "percent_of_heat_by_branch": {"1": 20, "2": 29, "3": 16, "4": 6, "5": 3, "6": 2, "7 to 42": 23}, "modes_that_carry_the_most_heat": [{"branch": 2, "at": "q = (1/3, 0, −1/5)", "equivalent_wavevectors": 2, "frequency_cm-1": 23, "speed_km_per_s": 2.6, "lifetime_ps": 160, "percent_of_heat": 4.2}, {"branch": 3, "at": "q = (0, 1/15, 0)", "equivalent_wavevectors": 2, "frequency_cm-1": 27, "speed_km_per_s": 4.1, "lifetime_ps": 90, "percent_of_heat": 4.1}, {"branch": 2, "at": "q = (0, 1/15, 0)", "equivalent_wavevectors": 2, "frequency_cm-1": 15, "speed_km_per_s": 2.4, "lifetime_ps": 200, "percent_of_heat": 3.1}, {"branch": 2, "at": "q = (0, 1/15, 1/5)", "equivalent_wavevectors": 4, "frequency_cm-1": 27, "speed_km_per_s": 2.6, "lifetime_ps": 77, "percent_of_heat": 3.0}, {"branch": 2, "at": "q = (1/3, 1/15, 0)", "equivalent_wavevectors": 4, "frequency_cm-1": 31, "speed_km_per_s": 2.6, "lifetime_ps": 71, "percent_of_heat": 2.9}, {"branch": 1, "at": "q = (0, 1/15, 0)", "equivalent_wavevectors": 2, "frequency_cm-1": 12, "speed_km_per_s": 1.9, "lifetime_ps": 250, "percent_of_heat": 2.5}, {"branch": 3, "at": "q = (0, 1/15, 1/5)", "equivalent_wavevectors": 4, "frequency_cm-1": 42, "speed_km_per_s": 3.8, "lifetime_ps": 27, "percent_of_heat": 2.2}, {"branch": 1, "at": "q = (0, 0, 1/5)", "equivalent_wavevectors": 2, "frequency_cm-1": 16, "speed_km_per_s": 1.9, "lifetime_ps": 160, "percent_of_heat": 2.2}], "heat_capacity_weighted_anharmonic_linewidth_percent_of_frequency": 2.2, "cubic_forces_at_classical_thermal_displacements_percent_of_harmonic": 16, "four_phonon_percent_of_heat_carrying_phonons_scattering": 8, "tunnelling_percent_of_conductivity": 6}, "structure": {"cell": {"a": 13.477, "b": 3.58, "c": 10.008, "beta": 122.64}, "sites": [["Ho", "4i", 0.1188, 0, 0.4617], ["Ho", "4i", 0.3401, 0, 0.1993], ["Hg", "4i", 0.3869, 0, 0.8387], ["O", "4i", 0.0825, 0, 0.6526], ["O", "4i", 0.2669, 0, 0.3872], ["O", "4i", 0.298, 0, 0.946], ["O", "4i", 0.4653, 0, 0.7181]], "relaxed_in": "r²SCAN", "starting_structure": "a measured one from the Crystallography Open Database"}, "ground_state": {"method": "r²SCAN", "program": "our DFT code", "energy_above_hull_meV_per_atom": 0, "magnetic_order_without_4f_moments": "none"}, "notes_on_the_results": {"notes": ["The direction of the lowest principal value lies 20° from the normal to a and b.", "The conductivity would be 9% higher without four-phonon scattering, and unchanged in the relaxation-time approximation.", "Our own correction for the longest sound waves, which phono3py's mesh samples poorly, gives 15% of the conductivity.", "The grains' walls are taken to scatter every phonon. The conductivity in grains includes 0.30 W/(m K) of tunnelling, which was calculated again with the walls' scattering added to the modes' widths. The values by axis within one grain include tunnelling.", "Tunnelling isn't calculated again for the mean values without four-phonon scattering and with one isotope of each element, but is held at 0.30 W/(m K).", "By the fitted force constants, the lowest optical mode at Γ is 56 cm⁻¹, moving the atoms mostly along b, with 91% of its kinetic energy on Hg; and the lowest mode of the waves that double the cell, at q = (0, 0, 1/2), is 32 cm⁻¹, moving the atoms mostly along b, with 57% of its kinetic energy on Ho (35% on Ho1 and 21% on Ho2) and 34% on Hg. Under 40 cm⁻¹ the fit can be off by tens of cm⁻¹, and can hide a weak instability. A mode can be low because its atoms are heavy, so these shares needn't show which atom is held most loosely.", "A separate calculation of its harmonic spectrum, by frozen waves, found no imaginary mode at its own wavevectors."]}, "run_times": {"this_property": ["Drawing of randomly displaced supercells: 1 s on 4 vCPUs (AMD EPYC).", "Our DFT code, r²SCAN single point, 74 runs: from 9 s (70 atoms, 4 k-points) to 21 s (70 atoms, 8 k-points) on 16 vCPUs (AMD EPYC), summing to 17 min.", "Our DFT code, r²SCAN single point, 30 runs: from 19 s (56 atoms, 4 k-points) to 26 s (42 atoms, 2×2×2 k-mesh) on 4 vCPUs (AMD EPYC), summing to 11 min.", "Our DFT code, r²SCAN DFPT permittivity and Born charges with their ground state (14 atoms, 80 k-points, 480-point k-mesh for the field's response in a reduced basis): 5.0 min on 16 vCPUs (AMD EPYC).", "phono3py and FourPhonon, phonon Boltzmann transport with three-phonon scattering and randomly sampled four-phonon processes, after a fit of force constants to given forces (14 atoms, 450 three-phonon q-points): 5.0 min on 16 vCPUs (AMD EPYC).", "Together these used 7.9 vCPU-hours."]}}